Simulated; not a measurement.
{"formula": "NaInW2O8", "space_group": "P2/c", "property": "Seebeck coefficient against doping and temperature", "of": {"carriers": "electrons"}, "method": {"name": "Boltzmann equation at a constant relaxation time, on HSE06's bands with spin–orbit coupling, as our own script fitted them to its levels and r²SCAN's", "program": "The DFT code and BoltzTraP2 26.3.1", "known_error": "In our only tests with gaps over 1 eV in r²SCAN, on three oxides and TiCoSb, whose gaps reach 2.2 eV, it fell short of all 14 measured coefficients, typically by a third. Our checks add no k-points between the lines that a note describes, so a value can occasionally be off by several times what they show, above all where many bands cross near an edge, as in a supercell."}, "notes": ["Each mass is that of one parabolic band with as many electrons and the same conductivity or Seebeck coefficient.", "While one sign of carrier conducts, the coefficient depends on how the relaxation time changes with energy, and not on its length. The second set of values has scattering in proportion to the density of states, which in doped crystals missed measurements by more, nearly always falling short, and sometimes had the wrong sign.", "Doping only moves the Fermi level in the static crystal's bands, which is crude at 10²¹ per cm³. Phonon drag and polarons are left out, and whether the crystal can be so doped or so heated isn't calculated.", "The remaining notes are on the crystal's structure and ground state.", "In a wide-gap oxide of Ti, V, Nb, Ta, Mo or W, the gap in r²SCAN is typically 0 to 15% below the measured edge of absorption, by our tests."], "caution": "Some of these results are doubtful; see the notes after them.", "structure": {"cell": {"a": 10.077, "b": 5.835, "c": 5.037, "beta": 90.96}, "sites": [["Na", "2e", 0, 0.1829, 0.25], ["In", "2f", 0.5, 0.1859, 0.25], ["W", "4g", 0.2545, 0.3213, 0.7529], ["O", "4g", 0.1405, 0.1298, 0.621], ["O", "4g", 0.1652, 0.4063, 0.059], ["O", "4g", 0.3663, 0.3949, 0.4506], ["O", "4g", 0.3823, 0.1237, 0.8959]], "relaxed_in": "r²SCAN", "starting_structure": "a measured one from the Crystallography Open Database"}, "values": {"net_doping_per_cm3": [1e+18, 1e+19, 1e+20, 1e+21], "seebeck_coefficient_microvolt_per_K": {"300 K": [-772, -573, -375, -174], "600 K": [-811, -613, -414, -213], "900 K": [-828, -629, -431, -229]}, "seebeck_coefficient_with_scattering_by_density_of_states_microvolt_per_K": {"300 K": [-776, -577, -379, -185], "600 K": [-821, -622, -424, -223], "900 K": [-842, -643, -445, -244]}, "seebeck_coefficient_by_axis_microvolt_per_K": {"best conducting": {"300 K": [-730, -531, -332, -210], "600 K": [-829, -631, -432, -226], "900 K": [-834, -635, -436, -232]}, "second": {"300 K": [-818, -619, -420, -129], "600 K": [-782, -584, -386, -188], "900 K": [-818, -619, -421, -224]}, "third": {"300 K": [-713, -515, -316, -117], "600 K": [null, null, null, null], "900 K": [null, null, null, null]}}, "conductivity_over_relaxation_time_1e18_per_ohm_m_s": {"300 K": [0.0045, 0.045, 0.45, 4.4], "600 K": [0.0039, 0.039, 0.39, 3.8], "900 K": [0.0034, 0.034, 0.34, 3.2]}, "conductivity_over_relaxation_time_by_axis_1e18_per_ohm_m_s": {"best conducting": {"300 K": [0.0069, 0.069, 0.68, 7.4], "600 K": [0.0073, 0.073, 0.73, 7.4], "900 K": [0.0066, 0.066, 0.66, 6.5]}, "second": {"300 K": [0.0065, 0.065, 0.66, 5.7], "600 K": [0.0044, 0.044, 0.43, 3.9], "900 K": [0.0034, 0.034, 0.34, 3.2]}, "third": {"300 K": [0.00024, 0.0024, 0.023, 0.18], "600 K": [null, null, null, null], "900 K": [null, null, null, null]}}, "fermi_level_above_the_conduction_band_bottom_eV": {"300 K": [-0.18, -0.12, -0.06, 0.01], "600 K": [-0.4, -0.28, -0.16, -0.03], "900 K": [-0.63, -0.45, -0.27, -0.08]}, "conductivity_mass_in_electron_masses": {"300 K": [6.2, 6.2, 6.2, 6.4], "600 K": [7.2, 7.2, 7.2, 7.5], "900 K": [8.4, 8.4, 8.4, 8.7]}, "seebeck_mass_in_electron_masses": {"300 K": [8.6, 8.6, 8.5, 7.6], "600 K": [5.8, 5.8, 5.8, 5.4], "900 K": [4.4, 4.4, 4.4, 4.1]}, "highest_power_factor_over_relaxation_time_1e10_W_per_m_K2_s": {"300 K": 13, "600 K": 17, "900 K": 17}, "doping_at_that_power_factor_per_cm3": {"300 K": 9e+20, "600 K": 1e+21, "900 K": 1e+21}, "seebeck_coefficient_at_that_power_factor_microvolt_per_K": {"300 K": -184, "600 K": -213, "900 K": -229}, "gap_of_these_bands_eV": 4.76}, "ground_state": {"method": "r²SCAN", "program": "dft", "energy_above_hull_meV_per_atom": 0, "magnetic_order": "none"}, "notes_on_the_results": {"notes": ["The electrons are so heavy that they may hop rather than move in bands, which the calculation assumes.", "The bands are r²SCAN's, corrected by a fit to HSE06's own levels at 38 k-points. Near the edges the fit misses a point that is left out of it by about 5 meV, on average.", "The bands have a gap of 4.76 eV, against a gap of 3.70 eV in r²SCAN with spin–orbit coupling.", "Within 0.3 eV of their bottom, the conduction bands have minima at the zone-boundary point k = (0, 0.5, 0) (one valley), at a point near k = (0.42, 0, 0.28) (2 valleys, 0.03 eV higher) and at a point near k = (0.44, 0.32, −0.22) (4 valleys, 0.14 eV higher). Here k is in the reciprocal axes of the conventional cell. Valleys with a barrier of under 15 meV between them count as one. Where two bands cross, the interpolation can make the crossing look like a valley.", "The sums count the calculated bands' states within 1.2 eV of the band edges, with BoltzTraP2's limit on the Fermi function's argument (fd._FD_XMAX) set to 60. For the second set, our script finds the mean squared velocity at each energy in bins of 0.005 meV, on up to eight randomly shifted k-meshes.", "BoltzTraP2 interpolated the bands from 1,916 k-points that symmetry leaves distinct, and misses further points near the edges by about 1 meV. The crystal's lattice planes lie up to 10.1 Å apart, so each k-point near a band edge was put on a line of 16 across the zone, at right angles to those planes. As a check, the sums were repeated with lines of half as many, and with a Fourier series that is smoother from one line to the next, each time with other random shifts. That changes the given tables of Seebeck coefficients and conductivities by 5% or less, with a coefficient's size taken as at least 86 μV/K and at most 500. The values along an axis are null wherever it conducts under 2% as well as the best, since the fit's errors of a few meV can exceed the bands' own dispersion along it.", "The values without an axis are for grains of all orientations side by side. In so low a symmetry the axes are the conductivity's principal ones, which are found anew at each doping and temperature. It can conduct under 5% as well along the third as it does at best, so the coefficient there is of little use.", "The highest power factor is sought among the dopings of 10¹⁷ to 10²¹ per cm³ that give the coefficient the carriers' own sign, and leave the Fermi level within 0.5 eV of the gap. At 600 and 900 K it is still rising at one of those limits."]}, "run_times": {"this_property": ["r²SCAN+SOC single point with band energies, 5 runs (24 atoms, 36 k-points): from 25 s (bands at 8 k-points) to 77 s (bands at 73 k-points) on 16 vCPUs (Intel Xeon), summing to 3.9 min.", "Gaussian-process model of a hybrid's correction to the bands, 3 runs: 1 to 2 s each on 4 vCPUs (Intel Xeon), summing to 5 s.", "HSE06+SOC single point with band energies, 4 runs (24 atoms, 18 k-points, light settings): from 77 s (bands at 6 k-points) to 2.3 min (bands at 9 k-points) on 32 vCPUs (Intel Xeon), summing to 7.2 min.", "r²SCAN+SOC single point with band energies, 23 runs (24 atoms, 36 k-points): from 46 s to 6.2 min (both of those: bands at 76 k-points) on 16 vCPUs (Intel Xeon), summing to 46 min.", "BoltzTraP2, band interpolation and Boltzmann transport, 3 runs (24 atoms, 22 bands): from 26 s (964 irreducible k-points) to 33 s (1,916 irreducible k-points) on 4 vCPUs (AMD EPYC), summing to 90 s.", "BoltzTraP2, band interpolation and search for valleys (24 atoms, 22 bands, 182 irreducible k-points): 3 s on 4 vCPUs (AMD EPYC).", "Together these used 17 vCPU-hours."]}}